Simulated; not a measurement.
{"series": "On YF₃(010) with one added YF₃ unit, one Y atom takes one CH₃ after another", "what_changes": "their number", "about": "These values are gathered from the members' own records, and the series may have further members that aren't given here. A pair of members is compared in the methods that have both. The methods disagree on it if two put it in opposite orders, each by more than any stated margin, and it's otherwise too close to tell if one is within that margin. Signs are counted likewise. A percentage is null where the mean size is within the margin. Agreement between methods doesn't show that they're right.", "quantities": [{"quantity": "the energy to take up the last ligand from its acid, in eV", "methods_and_checks": ["A model of a step in thermal atomic layer etching. Materials and reagents are varied systematically, so this pair needn't be a known or workable etch. Each value is the energy of its equation's right side less the left, so a large positive one is a very unfavourable step. What isn't in square brackets is a gas. Each gas is the one written molecule, though some would condense or form dimers, as those of Al and Ga do strongly. Plane-wave PAW DFT, with no zero-point terms. Learned potentials proposed the structures, r²SCAN+rVV10 converged them, and any other method is a single point on those. RPBE has no dispersion term, so can put a state that dispersion binds, as it does a large adsorbed molecule, far too high. This sort missed our check against the temperatures at which chlorosilanes and TiCl₄ begin to etch fluoride powders, which tests only an order. Over 17 cases, the energy of an atom's whole removal from one flat face in r²SCAN+rVV10 put 28 of 38 like pairs (74%) in the measured order, where the mark was 75% and chance gives 50%. Those cases rest on seven slabs, and no other ligand or sort of surface was tested. With two or more ligands on the atom, one search alone can miss a far lower form. "], "members": [{"member": "1", "note": "[surface] + CH₄ → [Y with 1 CH₃] + HF.", "r²SCAN+rVV10": 2.8, "HSE06-D3(BJ)": 2.66, "rev-vdW-DF2": 2.75, "RPBE": 2.7, "ωB97M-V": 2.72}, {"member": "2", "note": "[Y with 1 CH₃] + CH₄ → [Y with 2 CH₃] + HF. With 2 CH₃, a form with a ligand on a neighbouring atom may lie lower.", "r²SCAN+rVV10": 3.06, "HSE06-D3(BJ)": 2.9, "rev-vdW-DF2": 2.98, "RPBE": 3.18, "ωB97M-V": 3.0}, {"member": "3", "note": "[Y with 2 CH₃] + CH₄ → [Y with 3 CH₃] + HF. With 2 CH₃, a form with a ligand on a neighbouring atom may lie lower. With 3 CH₃, a form with a ligand on a neighbouring atom may lie lower.", "r²SCAN+rVV10": 3.15, "HSE06-D3(BJ)": 3.0, "rev-vdW-DF2": 3.07, "RPBE": 3.24, "ωB97M-V": 3.09}], "agreement": {"margin": 0.03, "all methods but RPBE": {"on_each_member's_sign": {"agree": 3, "disagree": 0}, "on_each_pair's_order": {"agree": 3, "disagree": 0}}, "all methods": {"on_each_member's_sign": {"agree": 3, "disagree": 0}, "on_each_pair's_order": {"agree": 3, "disagree": 0}}, "HSE06-D3(BJ) against r²SCAN+rVV10": {"on_each_member's_sign": {"agree": 3, "disagree": 0}, "on_each_pair's_order": {"agree": 3, "disagree": 0}, "mean_difference": -0.15, "mean_absolute_difference_as_percent_of_the_mean_size": 5.0, "mean_absolute_difference_in_changes_between_members_as_percent_of_their_mean_size": 5.7}, "rev-vdW-DF2 against r²SCAN+rVV10": {"on_each_member's_sign": {"agree": 3, "disagree": 0}, "on_each_pair's_order": {"agree": 3, "disagree": 0}, "mean_difference": -0.07, "mean_absolute_difference_as_percent_of_the_mean_size": 2.3, "mean_absolute_difference_in_changes_between_members_as_percent_of_their_mean_size": 8.6}, "ωB97M-V against r²SCAN+rVV10": {"on_each_member's_sign": {"agree": 3, "disagree": 0}, "on_each_pair's_order": {"agree": 3, "disagree": 0}, "mean_difference": -0.0667, "mean_absolute_difference_as_percent_of_the_mean_size": 2.2, "mean_absolute_difference_in_changes_between_members_as_percent_of_their_mean_size": 5.7}, "RPBE against r²SCAN+rVV10": {"on_each_member's_sign": {"agree": 3, "disagree": 0}, "on_each_pair's_order": {"agree": 3, "disagree": 0}, "mean_difference": 0.0367, "mean_absolute_difference_as_percent_of_the_mean_size": 3.4, "mean_absolute_difference_in_changes_between_members_as_percent_of_their_mean_size": 62.9}}}, {"quantity": "the energy for the atom to leave with its ligands, in eV", "methods_and_checks": ["A model of a step in thermal atomic layer etching. Materials and reagents are varied systematically, so this pair needn't be a known or workable etch. Each value is the energy of its equation's right side less the left, so a large positive one is a very unfavourable step. What isn't in square brackets is a gas. Each gas is the one written molecule, though some would condense or form dimers, as those of Al and Ga do strongly. Plane-wave PAW DFT, with no zero-point terms. Learned potentials proposed the structures, r²SCAN+rVV10 converged them, and any other method is a single point on those. RPBE has no dispersion term, so can put a state that dispersion binds, as it does a large adsorbed molecule, far too high. This sort missed our check against the temperatures at which chlorosilanes and TiCl₄ begin to etch fluoride powders, which tests only an order. Over 17 cases, the energy of an atom's whole removal from one flat face in r²SCAN+rVV10 put 28 of 38 like pairs (74%) in the measured order, where the mark was 75% and chance gives 50%. Those cases rest on seven slabs, and no other ligand or sort of surface was tested. With two or more ligands on the atom, one search alone can miss a far lower form. "], "members": [{"member": "1", "note": "[Y with 1 CH₃] → [vacancy] + YF₂(CH₃).", "r²SCAN+rVV10": 3.43, "HSE06-D3(BJ)": 3.29, "rev-vdW-DF2": 2.92, "RPBE": 1.86, "ωB97M-V": 3.39}, {"member": "2", "note": "[Y with 2 CH₃] → [vacancy] + YF(CH₃)₂. With 2 CH₃, a form with a ligand on a neighbouring atom may lie lower.", "r²SCAN+rVV10": 3.13, "HSE06-D3(BJ)": 3.04, "rev-vdW-DF2": 2.64, "RPBE": 1.37, "ωB97M-V": 3.11}, {"member": "3", "note": "[Y with 3 CH₃] → [vacancy] + Y(CH₃)₃. With 3 CH₃, a form with a ligand on a neighbouring atom may lie lower.", "r²SCAN+rVV10": 2.78, "HSE06-D3(BJ)": 2.73, "rev-vdW-DF2": 2.32, "RPBE": 0.86, "ωB97M-V": 2.8}], "agreement": {"margin": 0.03, "all methods but RPBE": {"on_each_member's_sign": {"agree": 3, "disagree": 0}, "on_each_pair's_order": {"agree": 3, "disagree": 0}}, "all methods": {"on_each_member's_sign": {"agree": 3, "disagree": 0}, "on_each_pair's_order": {"agree": 3, "disagree": 0}}, "HSE06-D3(BJ) against r²SCAN+rVV10": {"on_each_member's_sign": {"agree": 3, "disagree": 0}, "on_each_pair's_order": {"agree": 3, "disagree": 0}, "mean_difference": -0.0933, "mean_absolute_difference_as_percent_of_the_mean_size": 3.0, "mean_absolute_difference_in_changes_between_members_as_percent_of_their_mean_size": 13.8}, "rev-vdW-DF2 against r²SCAN+rVV10": {"on_each_member's_sign": {"agree": 3, "disagree": 0}, "on_each_pair's_order": {"agree": 3, "disagree": 0}, "mean_difference": -0.487, "mean_absolute_difference_as_percent_of_the_mean_size": 15.6, "mean_absolute_difference_in_changes_between_members_as_percent_of_their_mean_size": 7.7}, "ωB97M-V against r²SCAN+rVV10": {"on_each_member's_sign": {"agree": 3, "disagree": 0}, "on_each_pair's_order": {"agree": 3, "disagree": 0}, "mean_difference": -0.0133, "mean_absolute_difference_as_percent_of_the_mean_size": 0.9, "mean_absolute_difference_in_changes_between_members_as_percent_of_their_mean_size": 9.2}, "RPBE against r²SCAN+rVV10": {"on_each_member's_sign": {"agree": 3, "disagree": 0}, "on_each_pair's_order": {"agree": 3, "disagree": 0}, "mean_difference": -1.75, "mean_absolute_difference_as_percent_of_the_mean_size": 56.2, "mean_absolute_difference_in_changes_between_members_as_percent_of_their_mean_size": 53.8}}}, {"quantity": "the energy of the whole removal from this site, in eV", "methods_and_checks": ["A model of a step in thermal atomic layer etching. Materials and reagents are varied systematically, so this pair needn't be a known or workable etch. Each value is the energy of its equation's right side less the left, so a large positive one is a very unfavourable step. What isn't in square brackets is a gas. Each gas is the one written molecule, though some would condense or form dimers, as those of Al and Ga do strongly. Plane-wave PAW DFT, with no zero-point terms. Learned potentials proposed the structures, r²SCAN+rVV10 converged them, and any other method is a single point on those. RPBE has no dispersion term, so can put a state that dispersion binds, as it does a large adsorbed molecule, far too high. This sort missed our check against the temperatures at which chlorosilanes and TiCl₄ begin to etch fluoride powders, which tests only an order. Over 17 cases, the energy of an atom's whole removal from one flat face in r²SCAN+rVV10 put 28 of 38 like pairs (74%) in the measured order, where the mark was 75% and chance gives 50%. Those cases rest on seven slabs, and no other ligand or sort of surface was tested. With two or more ligands on the atom, one search alone can miss a far lower form. "], "members": [{"member": "1", "note": "[surface] + CH₄ → [vacancy] + YF₂(CH₃) + HF.", "r²SCAN+rVV10": 6.23, "HSE06-D3(BJ)": 5.95, "rev-vdW-DF2": 5.67, "RPBE": 4.56, "ωB97M-V": 6.11}, {"member": "2", "note": "[surface] + 2 CH₄ → [vacancy] + YF(CH₃)₂ + 2 HF.", "r²SCAN+rVV10": 8.99, "HSE06-D3(BJ)": 8.6, "rev-vdW-DF2": 8.37, "RPBE": 7.25, "ωB97M-V": 8.84}, {"member": "3", "note": "[surface] + 3 CH₄ → [vacancy] + Y(CH₃)₃ + 3 HF.", "r²SCAN+rVV10": 11.79, "HSE06-D3(BJ)": 11.29, "rev-vdW-DF2": 11.12, "RPBE": 9.98, "ωB97M-V": 11.61}], "agreement": {"margin": 0.03, "all methods but RPBE": {"on_each_member's_sign": {"agree": 3, "disagree": 0}, "on_each_pair's_order": {"agree": 3, "disagree": 0}}, "all methods": {"on_each_member's_sign": {"agree": 3, "disagree": 0}, "on_each_pair's_order": {"agree": 3, "disagree": 0}}, "HSE06-D3(BJ) against r²SCAN+rVV10": {"on_each_member's_sign": {"agree": 3, "disagree": 0}, "on_each_pair's_order": {"agree": 3, "disagree": 0}, "mean_difference": -0.39, "mean_absolute_difference_as_percent_of_the_mean_size": 4.3, "mean_absolute_difference_in_changes_between_members_as_percent_of_their_mean_size": 4.0}, "rev-vdW-DF2 against r²SCAN+rVV10": {"on_each_member's_sign": {"agree": 3, "disagree": 0}, "on_each_pair's_order": {"agree": 3, "disagree": 0}, "mean_difference": -0.617, "mean_absolute_difference_as_percent_of_the_mean_size": 6.8, "mean_absolute_difference_in_changes_between_members_as_percent_of_their_mean_size": 2.0}, "ωB97M-V against r²SCAN+rVV10": {"on_each_member's_sign": {"agree": 3, "disagree": 0}, "on_each_pair's_order": {"agree": 3, "disagree": 0}, "mean_difference": -0.15, "mean_absolute_difference_as_percent_of_the_mean_size": 1.7, "mean_absolute_difference_in_changes_between_members_as_percent_of_their_mean_size": 1.1}, "RPBE against r²SCAN+rVV10": {"on_each_member's_sign": {"agree": 3, "disagree": 0}, "on_each_pair's_order": {"agree": 3, "disagree": 0}, "mean_difference": -1.74, "mean_absolute_difference_as_percent_of_the_mean_size": 19.3, "mean_absolute_difference_in_changes_between_members_as_percent_of_their_mean_size": 2.5}}}, {"quantity": "the energy of the whole removal from the bulk crystal, in eV", "methods_and_checks": ["A model of a step in thermal atomic layer etching. Materials and reagents are varied systematically, so this pair needn't be a known or workable etch. Each value is the energy of its equation's right side less the left, so a large positive one is a very unfavourable step. What isn't in square brackets is a gas. Each gas is the one written molecule, though some would condense or form dimers, as those of Al and Ga do strongly. Plane-wave PAW DFT, with no zero-point terms. Learned potentials proposed the structures, r²SCAN+rVV10 converged them, and any other method is a single point on those. RPBE has no dispersion term, so can put a state that dispersion binds, as it does a large adsorbed molecule, far too high. This sort missed our check against the temperatures at which chlorosilanes and TiCl₄ begin to etch fluoride powders, which tests only an order. Over 17 cases, the energy of an atom's whole removal from one flat face in r²SCAN+rVV10 put 28 of 38 like pairs (74%) in the measured order, where the mark was 75% and chance gives 50%. Those cases rest on seven slabs, and no other ligand or sort of surface was tested. With two or more ligands on the atom, one search alone can miss a far lower form. "], "members": [{"member": "1", "note": "[Y's share of the crystal] + CH₄ → YF₂(CH₃) + HF.", "r²SCAN+rVV10": 7.55, "HSE06-D3(BJ)": 7.12, "rev-vdW-DF2": 6.79, "RPBE": 5.27, "ωB97M-V": 7.51}, {"member": "2", "note": "[Y's share of the crystal] + 2 CH₄ → YF(CH₃)₂ + 2 HF.", "r²SCAN+rVV10": 10.31, "HSE06-D3(BJ)": 9.77, "rev-vdW-DF2": 9.49, "RPBE": 7.95, "ωB97M-V": 10.24}, {"member": "3", "note": "[Y's share of the crystal] + 3 CH₄ → Y(CH₃)₃ + 3 HF.", "r²SCAN+rVV10": 13.11, "HSE06-D3(BJ)": 12.46, "rev-vdW-DF2": 12.24, "RPBE": 10.68, "ωB97M-V": 13.02}], "agreement": {"margin": 0.03, "all methods but RPBE": {"on_each_member's_sign": {"agree": 3, "disagree": 0}, "on_each_pair's_order": {"agree": 3, "disagree": 0}}, "all methods": {"on_each_member's_sign": {"agree": 3, "disagree": 0}, "on_each_pair's_order": {"agree": 3, "disagree": 0}}, "HSE06-D3(BJ) against r²SCAN+rVV10": {"on_each_member's_sign": {"agree": 3, "disagree": 0}, "on_each_pair's_order": {"agree": 3, "disagree": 0}, "mean_difference": -0.54, "mean_absolute_difference_as_percent_of_the_mean_size": 5.2, "mean_absolute_difference_in_changes_between_members_as_percent_of_their_mean_size": 4.0}, "rev-vdW-DF2 against r²SCAN+rVV10": {"on_each_member's_sign": {"agree": 3, "disagree": 0}, "on_each_pair's_order": {"agree": 3, "disagree": 0}, "mean_difference": -0.817, "mean_absolute_difference_as_percent_of_the_mean_size": 7.9, "mean_absolute_difference_in_changes_between_members_as_percent_of_their_mean_size": 2.0}, "ωB97M-V against r²SCAN+rVV10": {"on_each_member's_sign": {"agree": 3, "disagree": 0}, "on_each_pair's_order": {"agree": 3, "disagree": 0}, "mean_difference": -0.0667, "mean_absolute_difference_as_percent_of_the_mean_size": 0.6, "mean_absolute_difference_in_changes_between_members_as_percent_of_their_mean_size": 0.9}, "RPBE against r²SCAN+rVV10": {"on_each_member's_sign": {"agree": 3, "disagree": 0}, "on_each_pair's_order": {"agree": 3, "disagree": 0}, "mean_difference": -2.36, "mean_absolute_difference_as_percent_of_the_mean_size": 22.8, "mean_absolute_difference_in_changes_between_members_as_percent_of_their_mean_size": 2.7}}}, {"quantity": "the energy to take up the last ligand from another reagent, in eV", "methods_and_checks": ["A model of a step in thermal atomic layer etching. Materials and reagents are varied systematically, so this pair needn't be a known or workable etch. Each value is the energy of its equation's right side less the left, so a large positive one is a very unfavourable step. What isn't in square brackets is a gas. Each gas is the one written molecule, though some would condense or form dimers, as those of Al and Ga do strongly. Plane-wave PAW DFT, with no zero-point terms. Learned potentials proposed the structures, r²SCAN+rVV10 converged them, and any other method is a single point on those. RPBE has no dispersion term, so can put a state that dispersion binds, as it does a large adsorbed molecule, far too high. This sort missed our check against the temperatures at which chlorosilanes and TiCl₄ begin to etch fluoride powders, which tests only an order. Over 17 cases, the energy of an atom's whole removal from one flat face in r²SCAN+rVV10 put 28 of 38 like pairs (74%) in the measured order, where the mark was 75% and chance gives 50%. Those cases rest on seven slabs, and no other ligand or sort of surface was tested. With two or more ligands on the atom, one search alone can miss a far lower form. "], "members": [{"member": "1", "note": "[surface] + Al(CH₃)₃ → [Y with 1 CH₃] + AlF(CH₃)₂.", "r²SCAN+rVV10": 0.63, "HSE06-D3(BJ)": 0.62, "rev-vdW-DF2": 0.64, "RPBE": 0.64, "ωB97M-V": 0.61}, {"member": "2", "note": "[Y with 1 CH₃] + Al(CH₃)₃ → [Y with 2 CH₃] + AlF(CH₃)₂. With 2 CH₃, a form with a ligand on a neighbouring atom may lie lower.", "r²SCAN+rVV10": 0.89, "HSE06-D3(BJ)": 0.86, "rev-vdW-DF2": 0.88, "RPBE": 1.12, "ωB97M-V": 0.89}, {"member": "3", "note": "[Y with 2 CH₃] + Al(CH₃)₃ → [Y with 3 CH₃] + AlF(CH₃)₂. With 2 CH₃, a form with a ligand on a neighbouring atom may lie lower. With 3 CH₃, a form with a ligand on a neighbouring atom may lie lower.", "r²SCAN+rVV10": 0.98, "HSE06-D3(BJ)": 0.96, "rev-vdW-DF2": 0.97, "RPBE": 1.18, "ωB97M-V": 0.97}], "agreement": {"margin": 0.03, "all methods but RPBE": {"on_each_member's_sign": {"agree": 3, "disagree": 0}, "on_each_pair's_order": {"agree": 3, "disagree": 0}}, "all methods": {"on_each_member's_sign": {"agree": 3, "disagree": 0}, "on_each_pair's_order": {"agree": 3, "disagree": 0}}, "HSE06-D3(BJ) against r²SCAN+rVV10": {"on_each_member's_sign": {"agree": 3, "disagree": 0}, "on_each_pair's_order": {"agree": 3, "disagree": 0}, "mean_difference": -0.02, "mean_absolute_difference_as_percent_of_the_mean_size": 2.4, "mean_absolute_difference_in_changes_between_members_as_percent_of_their_mean_size": 5.7}, "rev-vdW-DF2 against r²SCAN+rVV10": {"on_each_member's_sign": {"agree": 3, "disagree": 0}, "on_each_pair's_order": {"agree": 3, "disagree": 0}, "mean_difference": -0.00333, "mean_absolute_difference_as_percent_of_the_mean_size": 1.2, "mean_absolute_difference_in_changes_between_members_as_percent_of_their_mean_size": 5.7}, "ωB97M-V against r²SCAN+rVV10": {"on_each_member's_sign": {"agree": 3, "disagree": 0}, "on_each_pair's_order": {"agree": 3, "disagree": 0}, "mean_difference": -0.01, "mean_absolute_difference_as_percent_of_the_mean_size": 1.2, "mean_absolute_difference_in_changes_between_members_as_percent_of_their_mean_size": 5.7}, "RPBE against r²SCAN+rVV10": {"on_each_member's_sign": {"agree": 3, "disagree": 0}, "on_each_pair's_order": {"agree": 3, "disagree": 0}, "mean_difference": 0.147, "mean_absolute_difference_as_percent_of_the_mean_size": 17.6, "mean_absolute_difference_in_changes_between_members_as_percent_of_their_mean_size": 62.9}}}, {"quantity": "the energy of the whole removal from this site by that reagent, in eV", "methods_and_checks": ["A model of a step in thermal atomic layer etching. Materials and reagents are varied systematically, so this pair needn't be a known or workable etch. Each value is the energy of its equation's right side less the left, so a large positive one is a very unfavourable step. What isn't in square brackets is a gas. Each gas is the one written molecule, though some would condense or form dimers, as those of Al and Ga do strongly. Plane-wave PAW DFT, with no zero-point terms. Learned potentials proposed the structures, r²SCAN+rVV10 converged them, and any other method is a single point on those. RPBE has no dispersion term, so can put a state that dispersion binds, as it does a large adsorbed molecule, far too high. This sort missed our check against the temperatures at which chlorosilanes and TiCl₄ begin to etch fluoride powders, which tests only an order. Over 17 cases, the energy of an atom's whole removal from one flat face in r²SCAN+rVV10 put 28 of 38 like pairs (74%) in the measured order, where the mark was 75% and chance gives 50%. Those cases rest on seven slabs, and no other ligand or sort of surface was tested. With two or more ligands on the atom, one search alone can miss a far lower form. "], "members": [{"member": "1", "note": "[surface] + Al(CH₃)₃ → [vacancy] + YF₂(CH₃) + AlF(CH₃)₂.", "r²SCAN+rVV10": 4.05, "HSE06-D3(BJ)": 3.91, "rev-vdW-DF2": 3.57, "RPBE": 2.5, "ωB97M-V": 3.99}, {"member": "2", "note": "[surface] + 2 Al(CH₃)₃ → [vacancy] + YF(CH₃)₂ + 2 AlF(CH₃)₂.", "r²SCAN+rVV10": 4.65, "HSE06-D3(BJ)": 4.52, "rev-vdW-DF2": 4.17, "RPBE": 3.13, "ωB97M-V": 4.61}, {"member": "3", "note": "[surface] + 3 Al(CH₃)₃ → [vacancy] + Y(CH₃)₃ + 3 AlF(CH₃)₂.", "r²SCAN+rVV10": 5.28, "HSE06-D3(BJ)": 5.18, "rev-vdW-DF2": 4.81, "RPBE": 3.8, "ωB97M-V": 5.27}], "agreement": {"margin": 0.03, "all methods but RPBE": {"on_each_member's_sign": {"agree": 3, "disagree": 0}, "on_each_pair's_order": {"agree": 3, "disagree": 0}}, "all methods": {"on_each_member's_sign": {"agree": 3, "disagree": 0}, "on_each_pair's_order": {"agree": 3, "disagree": 0}}, "HSE06-D3(BJ) against r²SCAN+rVV10": {"on_each_member's_sign": {"agree": 3, "disagree": 0}, "on_each_pair's_order": {"agree": 3, "disagree": 0}, "mean_difference": -0.123, "mean_absolute_difference_as_percent_of_the_mean_size": 2.6, "mean_absolute_difference_in_changes_between_members_as_percent_of_their_mean_size": 3.3}, "rev-vdW-DF2 against r²SCAN+rVV10": {"on_each_member's_sign": {"agree": 3, "disagree": 0}, "on_each_pair's_order": {"agree": 3, "disagree": 0}, "mean_difference": -0.477, "mean_absolute_difference_as_percent_of_the_mean_size": 10.2, "mean_absolute_difference_in_changes_between_members_as_percent_of_their_mean_size": 0.8}, "ωB97M-V against r²SCAN+rVV10": {"on_each_member's_sign": {"agree": 3, "disagree": 0}, "on_each_pair's_order": {"agree": 3, "disagree": 0}, "mean_difference": -0.0367, "mean_absolute_difference_as_percent_of_the_mean_size": 0.8, "mean_absolute_difference_in_changes_between_members_as_percent_of_their_mean_size": 4.1}, "RPBE against r²SCAN+rVV10": {"on_each_member's_sign": {"agree": 3, "disagree": 0}, "on_each_pair's_order": {"agree": 3, "disagree": 0}, "mean_difference": -1.52, "mean_absolute_difference_as_percent_of_the_mean_size": 32.5, "mean_absolute_difference_in_changes_between_members_as_percent_of_their_mean_size": 5.7}}}]}